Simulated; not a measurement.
{"formula": "Lu3TaO7", "space_group": "Pnma", "property": "effective masses", "method": {"name": "r²SCAN without spin–orbit coupling or phonons, as the bare bands' conductivity masses, averaged over each edge's carriers at 300 K", "program": "The DFT code and BoltzTraP2 26.3.1", "known_error": "In our tests against HSE06 with spin–orbit coupling, r²SCAN's mean masses were 8% off for the electrons of 12 semiconductors and 13% off for the holes of nine, which were mostly too light."}, "notes": ["A carrier's mass is the harmonic mean over directions.", "The distance to the next band is the least at one k-point, among the states within 0.1 eV of the edge.", "Spin–orbit coupling on its heavy atoms can change the masses markedly.", "r²SCAN puts lutetium's filled 4f level too high, so it may form the valence top here or mix into it, where a real crystal's doesn't.", "Coordinates of k are in the reciprocal axes of the conventional cell.", "The remaining notes are on the crystal's structure and ground state.", "In a wide-gap oxide of Ti, V, Nb, Ta, Mo or W, the gap in r²SCAN is typically 0 to 15% below the measured edge of absorption, by our tests.", "With spin–orbit coupling a gap in r²SCAN is usually too narrow, so it needn't be nearer the real one than the gap without."], "caution": "The crystal's structure or ground state is in some doubt; see the notes after the results.", "values": {"electron_mass_mₑ": 2.9, "electron_masses_by_direction_mₑ": {"along a": 1.0, "along b": 19, "along c": 47}, "electron_density_of_states_mass_mₑ": 9.1, "effective_density_of_conduction_states_at_300_K_per_cm3": 6.9e+20, "conduction_bottom_at": "near k = (0, 0.28, 0.26)", "distance_to_the_next_conduction_band_eV": 0.0, "hole_mass_mₑ": 2.3, "hole_masses_by_direction_mₑ": {"along b": 1.2, "along c": 3.6, "along a": 5.1}, "hole_density_of_states_mass_mₑ": 4.0, "effective_density_of_valence_states_at_300_K_per_cm3": 2e+20, "valence_top_at": "Γ", "distance_to_the_next_valence_band_eV": 0.0}, "structure": {"cell": {"a": 7.274, "b": 10.344, "c": 7.428}, "sites": [["Lu", "4c", 0.0177, 0.25, 0.2015], ["Lu", "8d", 0.2483, 0.021, 0.5322], ["Ta", "4c", 0.0024, 0.25, 0.7496], ["O", "4c", 0.2489, 0.25, 0.6552], ["O", "8d", 0.0401, 0.1239, 0.9558], ["O", "8d", 0.0433, 0.6082, 0.4098], ["O", "8d", 0.2405, 0.6158, 0.7681]], "relaxed_in": "r²SCAN", "starting_structure": "a calculated one from the Materials Project"}, "ground_state": {"method": "r²SCAN", "program": "dft", "energy_above_hull_meV_per_atom": 31, "magnetic_order": "none"}, "notes_on_the_results": {"notes": ["The conduction band comes within 0.02 eV of its bottom at Γ too.", "The remaining notes are on the crystal's structure and ground state.", "Another structure of this formula, one built by analogy with a form of Er₃TaO₇, in space group P-1, lies 22 meV per atom below the crystal.", "The ground state's band edges weren't searched for again with spin–orbit coupling, so its gap with that may be too wide."]}, "run_times": {"this_property": ["r²SCAN single point with band energies, 8 runs (44 atoms, 24 k-points): from 22 s (bands at 4 k-points) to 4.4 min (bands at 160 k-points) on 16 vCPUs (Intel Xeon), summing to 17 min.", "r²SCAN single point with band energies (44 atoms, 24 k-points, bands at 2 k-points): 41 s on 4 vCPUs (Intel Xeon).", "BoltzTraP2, band interpolation and Boltzmann transport (44 atoms, 14 bands, 404 irreducible k-points): 11 s on 4 vCPUs (AMD EPYC).", "Together these used 4.5 vCPU-hours."]}}